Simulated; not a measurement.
{"formula": "SrSnS2", "space_group": "Cm", "property": "refractive index and optical absorption", "method": {"name": "r²SCAN+rVV10 by independent particles, moved to HSE06's gap, without excitons, local fields, phonons or spin–orbit coupling", "program": "dft", "known_error": "In our tests on 54 crystals with direct gaps over 1.2 eV, it missed the refractive index measured below the gap by 3% on average, while Abbe numbers were about a quarter too high, and absorption near the edge was often only half the measured."}, "notes": ["Coordinates of k are in the reciprocal axes of the conventional cell."], "caution": "The crystal's structure or ground state is in some doubt; see the notes after the results.", "values": {"refractive_index_at_long_wavelengths": 3.13, "electronic_permittivity": 9.78, "refractive_index_at_589_nm": 3.61, "refractive_index_at_589_nm_by_polarisation": {"at 43° from c": 3.39, "at 38° from a": 3.54, "along b": 3.95}, "birefringence_at_long_wavelengths": 0.532, "birefringence_at_589_nm": 0.556, "abbe_number": null, "onset_of_direct_absorption_at_1_per_μm_eV": 0.89, "onset_above_band_gap_eV": 0.04, "onset_of_direct_absorption_at_10_per_μm_eV": 1.79, "direct_absorption_at_589_nm_per_μm": 19, "efficiency_of_an_ideal_solar_cell_0.5_μm_thick_by_direct_absorption_percent": 25.8}, "structure": {"cell": {"a": 5.958, "b": 5.909, "c": 5.965, "beta": 95.07}, "sites": [["Sr", "2a", 0, 0, 0], ["Sn", "2a", 0.517, 0, 0.4958], ["S", "2a", 0.0749, 0, 0.5029], ["S", "2a", 0.5035, 0, 0.06]], "relaxed_in": "r²SCAN+rVV10", "starting_structure": "a calculated one from the Alexandria database"}, "ground_state": {"method": "r²SCAN+rVV10", "program": "dft", "energy_above_hull_meV_per_atom": 30, "magnetic_order": "none"}, "notes_on_the_results": {"notes": ["Every transition is moved up by 0.22 eV, which makes the least direct gap 0.84 eV, as in HSE06. That is also its band gap.", "The transition across r²SCAN+rVV10's least direct gap, at the zone-boundary point k = (0.5, 0.5, −0.5), is allowed: its Kane energy 2|p|²/m is 1.98 eV, as a mean over polarisations.", "Some polarisation reaches 1 per μm at 0.85 eV, and at 1.59 eV all of them do, a spread of 0.74 eV. The first polarisation lies along b and the last along c, 90° apart.", "Up to 8 eV, the mean ε₂, smoothed by 0.1 eV, has peaks of 10 at 3.0 eV and 7.6 at 5.3 eV.", "Light of 589 nm lies above the direct gap, so the index there is the real part of a complex one, which we haven't tested and which can change fast with the wavelength. The mean index doesn't rise from 656 nm to 486, where it is 3.64 and 3.49, so it has no Abbe number.", "Sunlight (AM1.5G) offers 52.4 mA/cm² above the band gap of 0.84 eV, of which a film 500 nm thick on a mirror, with no reflection at its front, absorbs 50.4. With only the radiative loss of a perfect absorber with that gap, a film's efficiency would be 25.8%.", "The onsets share the error of HSE06's gap. In our tests on 27 semiconductors to which it gave under 1 eV, HSE06 missed the measured gap by 0.2 eV on average.", "The remaining notes are on the crystal's structure and ground state.", "The crystal lies 30 meV per atom above another structure of this formula, one built by analogy with a form of BaSnS₂, in space group P2_1/c.", "At its size, the gap in r²SCAN+rVV10 is typically 20 to 40% too narrow, by our tests, and can be under half the real one."]}, "run_times": {"this_property": ["HSE06 single point with band energies (4 atoms, 147 k-points, bands at 2 k-points): 12 s on 16 vCPUs (AMD EPYC).", "r²SCAN+rVV10 single point with independent-particle optics (4 atoms, 300 k-points, 150-point k-mesh for the optics, 43 bands, k·p interpolation between the k-points): 38 s on 4 vCPUs (AMD EPYC).", "r²SCAN+rVV10 single point with independent-particle optics (4 atoms, 300 k-points, 1 k-point for the optics, 12 empty bands): 21 s on 4 vCPUs (AMD EPYC).", "Together these used 7.1 vCPU-minutes."]}}